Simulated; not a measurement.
{"formula": "Y3CuAl3Sn2", "space_group": "P-62m", "property": "optical response and colour of a metal", "method": {"name": "r²SCAN", "program": "dft", "known_error": "In our tests on 21 metals, its reflectance near 633 nm missed the measured one by 4 percentage points in the median, but by 19 to 28 in copper, TiN and AuAl₂, and in an earlier test by 38 in VN."}, "notes": ["The spectrum is that of independent particles, without local fields or spin–orbit coupling. The free electrons' damping isn't calculated, but taken as 0.1 eV. The transitions between bands are smeared by 0.1 eV, and their lifetimes, which would smooth peaks and dips, are left out.", "A reflectance is a flat surface's at normal incidence, and the colour is that of its mirror reflection in daylight. They and ε are means over polarisations. The film is free-standing and has that mean ε, and the sunlight is AM1.5G. The sphere is far smaller than the wavelength, and a value for a range is a mean over photon energy. The dip is the lowest clear local minimum from 390 to 750 nm, and its place is only rough.", "The lowest plasmon is taken as the first energy at which ε₁ rises through zero with an ε₂ under 2, or under 5 if that zero is sharp. The strongest peak of energy loss can lie far higher. Over 8 eV ε₁ often grazes zero, so the plasmon can be many eV wide, and another zero could have counted. Its energy hasn't been tested against measurement."], "structure": {"cell": {"a": 7.285, "c": 4.271}, "sites": [["Y", "3f", 0.3866, 0, 0], ["Cu", "1a", 0, 0, 0], ["Al", "3g", 0.7788, 0, 0.5], ["Sn", "2d", "1/3", "2/3", 0.5]], "relaxed_in": "r²SCAN", "starting_structure": "a calculated one from the Alexandria database"}, "values": {"unscreened_plasma_energy_of_free_electrons_eV": 3.63, "least_unscreened_plasma_energy_over_polarisations_eV": 3.26, "polarisation_of_plasmon_and_onset": "across c", "lowest_plasmon_eV": 14.13, "interband_onset_eV": null, "reflectance_percent": {"450 nm": 52, "550 nm": 53, "633 nm": 56, "650 nm": 56}, "permittivity_at_633_nm": {"ε1": 3.2, "ε2": 26}, "dip_in_reflectance": {"wavelength_nm": 420, "reflectance_percent": 49}, "interband_ε2": {"0.5 eV": 24, "0.75 eV": 17, "1 eV": 16, "1.25 eV": 23, "1.5 eV": 29, "2 eV": 26, "3 eV": 15, "5 eV": 6.5}, "colour_CIELAB": {"L*": 79, "a*": 1, "b*": 2, "C*": 2}, "sunlight_absorbed_by_an_opaque_piece_percent": 45, "daylight_through_a_10_nm_film_percent": 19, "width_of_hyperbolic_range_eV": 0.0, "absorption_of_a_small_sphere_in_water_um2_per_um3": {"400 to 700 nm": 13, "700 to 1350 nm": 3.8}, "mean_interband_ε2_from_800_to_2500_nm": 21}, "ground_state": {"method": "r²SCAN", "program": "dft", "energy_above_hull_meV_per_atom": 30, "magnetic_order": "none"}, "notes_on_the_results": {"notes": ["The free electrons' plasma energy is 3.63 eV (3.8 across c and 3.3 along c). The plasmon is given for light polarised across c, where the crystal conducts best. That polarisation's ε₁ first rises through zero at 0.86 eV, but with an ε₂ of 21 that is too damped to count as a plasmon. The lowest zero that is sharp, or has little loss, is the plasmon at 14.13 eV.", "Up to 8 eV, the mean ε₂ of the transitions between bands has a local peak of 32 at 1.6 eV. For light polarised across c, the ε₂ of the transitions between bands is already over 1 at 0.3 eV, the lowest energy that is looked at, so no onset is given. A clear window, in which it stays under 1 just above the plasmon, is looked for only where the plasmon lies under 5 eV.", "At 633 nm, by axis, ε is 5.1 + 32i across c and −0.63 + 16i along c. Depending on the polarisation, it reflects 59% across c and 51% along c, a contrast of 8 points.", "The absorption of a small sphere of it in water has no strong, clear peak between 0.5 and 5 eV, but rises to 81 μm² per μm³ by 5 eV. The sphere's plasmon needs ε₁ near −3.5 and a small ε₂.", "From 2.11 eV to 3.77 eV, ε₁ is negative for one polarisation and positive for another, and that is the widest of several such stretches. But to count as hyperbolic it has to be larger in size than ε₂ in both, and no such range is 0.05 eV wide. Within that stretch it comes nearest at 3.43 eV, where ε is −5.3 + 17i across c and 5.0 + 16i along c."]}, "run_times": {"this_property": ["r²SCAN single point with independent-particle optics (9 atoms, 360 k-points, 117 bands, k·p interpolation between the k-points): 66 s on 4 vCPUs (AMD EPYC)."]}}